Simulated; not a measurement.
{"formula": "ZnS", "space_group": "F-43m", "property": "relaxed structure and ground state", "method": {"name": "r²SCAN0", "program": "dft", "in_general": "The crystal is relaxed with density functional theory in a plane-wave PAW code, using r²SCAN0, a hybrid of r²SCAN with a quarter of exact exchange, with spin. DFT starts from a learned potential's guess (PET-MAD or PET-OMat) where that lies near the starting structure, and from the starting structure too where the guess goes far. A few collinear magnetic orders are tried wherever a moment survives, and the relaxation keeps the starting symmetry unless such an order lowers it. All this is at 0 K, for perfectly ordered crystals, without zero-point energy, spin–orbit coupling, a Hubbard U or long-range dispersion forces. Here r²SCAN relaxes each crystal first and searches its magnetic orders. r²SCAN0 then relaxes it again on a coarser k-mesh, and its energy is corrected to the usual mesh by the change that r²SCAN shows between the two. In HSE06, where we tested it, that leaves an error of about 2 meV per atom in an insulator, and up to 20 in a metal. Where both functionals give a crystal no moments and a gap of over 0.15 eV, and r²SCAN shows that the coarser mesh displaces its structure, that is corrected in the same way."}, "structure": {"cell": {"a": 5.393}, "sites": [["Zn", "4a", 0, 0, 0], ["S", "4c", 0.25, 0.25, 0.25]], "relaxed_in": "r²SCAN0", "starting_structure": "a measured one from the Crystallography Open Database", "before_relaxation": {"space_group": "F-43m", "cell": {"a": 5.409}, "sites": [["Zn", "4a", 0, 0, 0], ["S", "4c", 0.25, 0.25, 0.25]]}}, "values": {"volume_Å3_per_atom": 19.6, "density_g_per_cm3": 4.13, "formation_energy_eV_per_atom": -1.089, "band_gap_eV": 4.38, "least_direct_gap_eV": 4.38, "magnetic_order": "none"}, "measured": ["Measured at an unlisted temperature: a = 5.409 Å (Skinner, American Mineralogist 46, 1399, 1961; COD 9000107). The relaxed volume is 0.9% smaller."], "notes_on_the_results": {"notes": ["Relaxed ZnS: space group F-43m, 2 atoms in the primitive cell, 19.60 Å³ per atom, 4.13 g/cm³", "Neighbours: Zn has 4 S at 2.34 Å [ZnS₄ tetrahedron]. S has 4 Zn at 2.34 Å. The shortest Zn–Zn distance is 3.81 Å.", "Formation energy: −1.089 eV per atom, from hcp Zn (space group P6_3/mmc) and orthorhombic S₈ (space group Fddd).", "Magnetism: no moments.", "r²SCAN had relaxed the crystal to 19.57 Å³ per atom.", "Band gap (r²SCAN0): 4.38 eV, direct, at Γ. On this structure r²SCAN's gap is 2.69 eV, and direct."]}, "run_times": {"this_calculation": ["r²SCAN single point, 4 runs (2 atoms): from 1 s (5×5×5 k-mesh) to 2 s (1,024 k-points) on 4 vCPUs (Intel Xeon), summing to 7 s.", "r²SCAN relaxation (2 atoms, 6×6×6 k-mesh, 4 steps): 3 s on 4 vCPUs (Intel Xeon).", "r²SCAN0 relaxation (2 atoms, 5×5×5 k-mesh, 3 steps): 20 s on 16 vCPUs (Intel Xeon).", "r²SCAN single point with band energies, 2 runs (2 atoms, 6×6×6 k-mesh): 4 s (bands at 68 k-points) and 6 s (bands at 2 k-points) on 4 vCPUs (Intel Xeon).", "r²SCAN0 single point (2 atoms, 6×6×6 k-mesh): 6 s on 16 vCPUs (Intel Xeon).", "Together these used 8.3 vCPU-minutes."]}}